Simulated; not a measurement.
{"formula": "Cs2MnF5", "space_group": "P4/mmm", "property": "effective masses", "method": {"name": "r²SCAN+U without spin–orbit coupling or phonons, as the bare bands' conductivity masses, averaged over each edge's carriers at 300 K", "program": "The DFT code and BoltzTraP2 26.3.1"}, "notes": ["A carrier's mass is the harmonic mean over directions.", "The distance to the next band is the least at one k-point, among the states within 0.1 eV of the edge.", "The moments are held in their order, which a real crystal may have lost at 300 K. Another order, even of nearly the same energy, can halve or double a heavy mass.", "Values are capped at 50 mₑ. A heavier mass is only rough, and the interpolation's noise can make it far too light.", "These masses can depend strongly on the U, and with the same U two codes differed by a quarter in one of our tests. Real carriers in such a crystal may hop as small polarons, which are left out.", "The remaining notes are on the crystal's structure and ground state.", "In our tests on five chlorides and bromides, the gap in r²SCAN with a U was up to 1.5 eV too narrow. We have tested no fluoride, whose gap may be several eV too narrow.", "r²SCAN+U can choose the wrong magnetic order, or give one to a crystal that really has none."], "caution": "Some of these results are doubtful; see the notes after them.", "values": {"electron_mass_mₑ": "over 50", "electron_masses_by_direction_mₑ": {"in the ab plane": "over 50", "along c": "over 50"}, "electron_density_of_states_mass_mₑ": 16, "effective_density_of_conduction_states_at_300_K_per_cm3": 1.6e+21, "distance_to_the_next_conduction_band_of_its_spin_eV": 1.93, "hole_mass_mₑ": 3.1, "hole_masses_by_direction_mₑ": {"in the ab plane": "over 50", "along c": 1.0}, "hole_density_of_states_mass_mₑ": 12, "effective_density_of_valence_states_at_300_K_per_cm3": 1e+21, "distance_to_the_next_valence_band_of_its_spin_eV": 1.38}, "structure": {"cell": {"a": 6.382, "c": 4.268}, "sites": [["Cs", "2e", 0, 0.5, 0.5], ["Mn", "1a", 0, 0, 0], ["F", "1b", 0, 0, 0.5], ["F", "4j", 0.2068, 0.2068, 0]], "relaxed_in": "r²SCAN+U (U = 1.7 eV on Mn)", "starting_structure": "a calculated one from the Materials Project"}, "ground_state": {"method": "r²SCAN+U", "program": "dft", "energy_above_hull_meV_per_atom": 0, "magnetic_order": "antiferromagnetic"}, "notes_on_the_results": {"notes": ["Electrons: 58 mₑ in the ab plane and 160 along c, with a harmonic mean of 73. Their density-of-states mass, with all bands and valleys, is 16.2 mₑ. At the edge's own wavevector, the next band of its spin lies 1.96 eV higher. Among the states within 0.1 eV of the edge, that vertical distance falls to about 1.93 eV.", "Holes: 3200 mₑ in the ab plane and 1.03 along c, with a harmonic mean of 3.10. Their density-of-states mass, with all bands and valleys, is 12.0 mₑ. At the edge's own wavevector, the next band of its spin lies 1.52 eV lower. Among the states within 0.1 eV of the edge, that vertical distance falls to about 1.38 eV.", "The gap of these bands, 2.37 eV, is well under HSE06's, 4.16, but HSE06 can overstate the gaps of such compounds, so either may be the nearer.", "The magnetic cell is twice as large as the crystal's primitive cell. That folds the bands, so the next band can be the same one, brought from another wavevector.", "The remaining notes are on the crystal's structure and ground state.", "An estimate puts this formula's other structure higher. It rests on a stored DFT result in the DFT code's r²SCAN+U+rVV10, shifted by a fit to the scale of the DFT code's r²SCAN+U. Only the shift depends on a structure that a learned potential relaxed."], "on_the_method": {"known_error": "We have no test on magnets or on bands as narrow as its electrons' and holes', whose masses depend strongly on the functional and the U, and whose real carriers often hop as small polarons."}}, "run_times": {"this_property": ["r²SCAN+U single point with band energies, 5 runs (16 atoms, 5×5×5 k-mesh, spin-polarised): from 9 s (bands at 27 k-points) to 38 s (bands at 320 k-points) on 16 vCPUs (AMD EPYC), summing to 2.3 min.", "BoltzTraP2, band interpolation and Boltzmann transport (16 atoms, 4 bands, 405 irreducible k-points): 3 s on 4 vCPUs (Intel Xeon).", "Together these used 37 vCPU-minutes."]}}